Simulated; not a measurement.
{"formula": "ZrGe", "space_group": "Pnma", "property": "plasma frequency and Fermi velocity", "method": {"name": "r²SCAN", "program": "The DFT code and BoltzTraP2 26.3.1", "known_error": "In our tests on 28 metals, its plasma frequencies missed the measured ones by 13% in the median and were mostly too high, most of all in the magnets Fe and FeSn, at 1.7 and 2.6 times the measured."}, "caution": "Some of these results are doubtful; see the notes after them.", "values": {"plasma_frequency_eV": null, "rms_fermi_velocity_1e5_m_per_s": null, "resistivity_times_mean_free_path_1e-16_ohm_m2": null}, "structure": {"cell": {"a": 7.102, "b": 3.916, "c": 5.408}, "sites": [["Zr", "4c", 0.1773, 0.25, 0.1314], ["Ge", "4c", 0.0476, 0.25, 0.6532]], "relaxed_in": "r²SCAN", "starting_structure": "a calculated one from the Materials Project"}, "ground_state": {"method": "r²SCAN", "program": "dft", "energy_above_hull_meV_per_atom": 0, "magnetic_order": "none"}, "notes_on_the_results": {"notes": ["BoltzTraP2 interpolated the bands from 1512 irreducible k-points. The sums over the Fermi surface are at 300 K, without spin–orbit coupling. The plasma frequency is Drude's, unscreened. All electrons are taken to have one mean free path λ, which isn't calculated. Correlations that make electrons heavier are left out. The figures below failed a check, so they are only a guide, and aren't given as values.", "The plasma frequency is 2.45 eV along c, 2.31 along b and 2.31 along a, with a root mean square of 2.36. The root-mean-square velocity is 4.86 × 10⁵ m/s.", "The resistivity times λ is 44.3 × 10⁻¹⁶ Ω m² along c, 45.2 along b and 47.1 along a, with a harmonic mean of 45.5.", "These figures aren't settled: between the two densest k-meshes that were used, the lowest, the middle and the highest plasma frequency differ by 0.18, 0.19 and 0.13 eV, and their root mean square by 7%."]}, "run_times": {"this_property": ["r²SCAN single point with band energies (8 atoms, 280 k-points, bands at 96 k-points): 11 s on 4 vCPUs (AMD EPYC).", "r²SCAN single point with band energies, 6 runs (8 atoms, 280 k-points): from 6 s (bands at 320 k-points) to 21 s (bands at 1,512 k-points) on 16 vCPUs (AMD EPYC), summing to 62 s.", "BoltzTraP2, band interpolation and Boltzmann transport, 4 runs (8 atoms, 5 bands): from 5 s (96 irreducible k-points) to 16 s (1,512 irreducible k-points) on 4 vCPUs (AMD EPYC), summing to 35 s.", "Together these used 20 vCPU-minutes."]}}